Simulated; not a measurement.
{"formula": "SrO2", "space_group": "I4/mmm", "property": "surface energy and band edges", "of": {"face": "(0 0 1)", "termination": "O, with Sr at 0.75 Å beneath it as cut"}, "method": {"name": "r²SCAN on a slab, with HSE06 for the band edges that are marked so", "program": "dft", "known_error": "In our tests on ten faces, ionisation energies were on average 0.4 eV off in HSE06 and 0.8 in r²SCAN, and up to 1.1 and 1.7 too low (MgO), and seven faces' affinities 0.3 and 0.4 eV off on average, and up to 0.9 and 1.2; the surface energy is untested."}, "notes": ["The cut breaks 16.0 Sr–O (2.59 Å) bonds per nm², for the two new faces together.", "The slab is bare and stoichiometric. A learned potential (PET-OMat) chose its cut and starting positions, from which r²SCAN relaxed it, with its middle held. A reconstruction may have been missed.", "The remaining notes are on the crystal's structure and ground state.", "A real form can lie above another if it is made at high pressure or temperature. DFT can also misrank two forms, as r²SCAN puts rutile above anatase, and hcp Co above bcc.", "The gap in r²SCAN is typically 20 to 30% too narrow, by our tests."], "values": {"surface_energy_J_per_m2": 0.32, "ionisation_energy_eV": 5.04, "electron_affinity_eV": 1.56, "ionisation_energy_hse06_eV": 5.89, "electron_affinity_hse06_eV": 1.21, "gap_at_face_eV": 3.48, "tensile_surface_stress_averaged_over_directions_N_per_m": 1.2, "outer_atoms_move_out_from_slab_middle_A": {"O": 0.02}}, "structure": {"cell": {"a": 3.538, "c": 6.674}, "sites": [["Sr", "2a", 0, 0, 0], ["O", "4e", 0, 0, 0.3885]], "relaxed_in": "r²SCAN", "starting_structure": "a measured one from the Crystallography Open Database", "slab": {"atoms": 21, "thickness_A": 23.4, "surface_cell": {"a": 3.54, "b": 3.54, "gamma": 90.0}}}, "ground_state": {"method": "r²SCAN", "program": "dft", "energy_above_hull_meV_per_atom": 9, "magnetic_order": "none"}, "notes_on_the_results": {"notes": ["The remaining notes are on the crystal's structure and ground state.", "The crystal lies 9 meV per atom above another structure of this formula, one from OQMD in space group C2/c."]}, "run_times": {"this_property": ["The learned potential PET-OMat, screening and relaxations of candidate slabs, 3 runs (at most 128 atoms): from 56 s (1 face) to 84 s (13 faces) on 16 vCPUs, summing to 3.4 min.", "r²SCAN relaxation in a fixed cell, 3 runs (cell with vacuum): from 21 s (18 atoms, 16 k-points, 4 steps) to 27 s (15 atoms, 25 k-points, 4 steps) on 4 vCPUs, summing to 73 s.", "r²SCAN relaxation in a fixed cell, 3 runs (cell with vacuum): from 6 s (24 atoms, 16 k-points, 2 steps) to 2.7 min (90 atoms, 6 k-points, 5 steps) on 16 vCPUs (AMD EPYC), summing to 5.5 min.", "r²SCAN single point, 9 runs: from 2 s (3 atoms, 288 k-points) to 28 s (24 atoms, 25 k-points, cell with vacuum) on 4 vCPUs, summing to 1.9 min.", "r²SCAN single point, 3 runs (cell with vacuum): from 22 s (60 atoms, 9 k-points) to 1.8 min (90 atoms, 9 k-points) on 16 vCPUs, summing to 2.5 min.", "r²SCAN single point with band energies, 3 runs (cell with vacuum): from 6 s (21 atoms, 36 k-points, bands at 28 k-points) to 5.1 min (90 atoms, 9 k-points, bands at 17 k-points) on 16 vCPUs, summing to 5.4 min.", "r²SCAN single point with band energies, 2 runs (3 atoms, bands at 1 k-point): 2 s (128 k-points) and 2 s (147 k-points) on 4 vCPUs (Intel Xeon).", "HSE06 single point with band energies (3 atoms, 128 k-points, bands at 1 k-point): 6 s on 16 vCPUs (Intel Xeon).", "HSE06 single point, 3 runs (cell with vacuum): from 15 s (15 atoms, 16 k-points) to 33 min (60 atoms, 4 k-points) on 16 vCPUs (AMD EPYC), summing to 34 min.", "Together these used 14 vCPU-hours.", "These runs were for 3 cuts of its faces together."]}}